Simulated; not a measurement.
{"formula": "Mg2VN3", "space_group": "Cmc2_1", "property": "electronic permittivity and Born charges", "method": {"name": "HSE06 perturbation theory, with the ions held, on the structure from r²SCAN", "program": "dft", "known_error": "In our tests of HSE06 on 19 crystals without moments, the electronic permittivity was typically 2% from the measured one, and at worst 35% too low."}, "notes": ["The indices and the reflectance, at normal incidence, hold well below the gap and above the vibrations, and the polarisability is by Clausius and Mossotti's relation. A single permittivity is a mean over directions, and the single index and the reflectance follow from the mean electronic permittivity. The principal indices are listed lowest first, and the birefringence is their spread.", "Tensors have x along a and y in the plane of a and b, and a Born tensor is that of the atom at its site's listed position, with a row for each direction of the field. An element's sites are numbered in the structure's order.", "The structure's stability wasn't tested in HSE06.", "The remaining notes are on the crystal's structure and ground state.", "The gap in r²SCAN is typically 20 to 30% too narrow, by our tests."], "values": {"electronic_permittivity": 5.39, "refractive_index": 2.32, "principal_refractive_indices": [2.279, 2.317, 2.368], "birefringence": 0.089, "reflectance_below_the_gap": 0.158, "electronic_polarisability_Å3_per_formula_unit": 10.2, "electronic_permittivity_tensor": [[5.37, 0, 0], [0, 5.19, 0], [0, 0, 5.61]], "born_charges_e": [{"site": "Mg", "mean": 2.14, "tensor": [[2.23, 0.5, 0.2], [-0.36, 2.09, -0.17], [-0.17, 0.14, 2.11]]}, {"site": "V", "mean": 3.88, "tensor": [[3.77, 0, 0], [0, 3.6, -1.12], [0, 0.99, 4.27]]}, {"site": "N1", "mean": -2.89, "tensor": [[-0.93, 0, 0], [0, -3.13, 1.36], [0, 1.48, -4.62]]}, {"site": "N2", "mean": -2.64, "tensor": [[-3.65, 0.98, -0.58], [1.46, -2.33, 0.46], [-0.35, 0.11, -1.94]]}]}, "structure": {"cell": {"a": 9.849, "b": 5.788, "c": 5.05}, "sites": [["Mg", "8b", 0.1648, 0.1661, 0], ["V", "4a", 0, 0.3361, 0.4943], ["N", "4a", 0, 0.3641, 0.1296], ["N", "8b", 0.1484, 0.1839, 0.5824]], "relaxed_in": "r²SCAN", "starting_structure": "a calculated one from the Materials Project"}, "ground_state": {"method": "r²SCAN", "program": "dft", "energy_above_hull_meV_per_atom": 0, "magnetic_order": "none"}, "run_times": {"this_property": ["HSE06 single point (12 atoms, 36 k-points): 10 s on 16 vCPUs (AMD EPYC).", "HSE06 DFPT permittivity and Born charges with their ground state (12 atoms, 36 k-points, further k-points of its own for the field's response): 32 s on 16 vCPUs (AMD EPYC).", "Together these used 11 vCPU-minutes."]}}